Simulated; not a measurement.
{"formula": "Bi5O7(NO3)", "space_group": "P2_1/c", "property": "point defect", "of": {"defect": "Mg on Bi's site", "site": ["Bi", "4e", 0.3018, 0.5613, 0.4132]}, "method": {"name": "r²SCAN supercell at one k-point, searched from several starting structures in PBEsol, corrected for its size, and set against HSE06's band edges", "program": "VASP 6.6.1, with our DFT code for the band edges and the permittivity, and pydefect 0.10.1 for the correction", "known_error": "Twenty-four acceptors' levels were 0.26 eV from measured ones on average, and mostly too deep, and localised holes were up to 0.8 eV too deep; formation energies were 0.5 eV off for Schottky and Frenkel pairs, nearly all in halides, and a like calculation of neutral oxygen vacancies was 0.8 eV off."}, "notes": ["Charges from +1 to −1 were calculated, in a supercell of 128 atoms whose images lie 8.7 Å apart. There, at one mean-value k-point, away from Γ, VASP relaxed ten defect structures with PBEsol, and then, with r²SCAN, the best at each charge that the defect held. A relaxation stops, often at its first step in the second functional, once it is predicted to gain under 4 meV more in the first or 8 meV in the second, and that gain is counted. One that runs out of steps may have up to 50 meV left. The size correction (after Kumagai and Oba) uses a static permittivity of 18 to 24 by axis. Of three sites it is on the one that is lowest at a charge of −1, by 0.18 and 0.24 eV in PBEsol. Its other charges were started only there, and on another site its levels may differ. Of the five sites that Bi has, only three were calculated.", "Only the nearest neighbours are listed, so longer bonds may be left out. In such a compound of Bi, HSE06's gap may be too wide as well as too narrow, and the levels' depths err with it. The edges' error also passes into the formation energies of charged states, and of those with a shallow or localised carrier."], "caution": "Some of these results are doubtful; see the notes after them.", "structure": {"cell": {"a": 8.644, "b": 23.362, "c": 5.559, "beta": 108.34}, "sites": [["Bi", "4e", 0.0013, 0.2014, 0.1984], ["Bi", "4e", 0.3018, 0.5613, 0.4132], ["Bi", "4e", 0.3476, 0.6879, 0.905], ["Bi", "4e", 0.3478, 0.189, 0.8778], ["Bi", "4e", 0.3622, 0.0615, 0.4013], ["N", "4e", 0.0035, 0.0741, 0.6867], ["O", "4e", 0.0692, 0.6105, 0.9789], ["O", "4e", 0.0685, 0.5302, 0.7821], ["O", "4e", 0.145, 0.7453, 0.6602], ["O", "4e", 0.1496, 0.083, 0.8171], ["O", "4e", 0.1596, 0.234, 0.6006], ["O", "4e", 0.2525, 0.641, 0.529], ["O", "4e", 0.3986, 0.1455, 0.5705], ["O", "4e", 0.4579, 0.5291, 0.7729], ["O", "4e", 0.4805, 0.7427, 0.7164], ["O", "4e", 0.4877, 0.5968, 0.2937]], "relaxed_in": "r²SCAN", "starting_structure": "a measured one from the Crystallography Open Database"}, "values": {"host_band_gap_eV": 3.91, "stable_charges": [0, -1], "further_charges_may_be_stable": true, "transition_levels": [{"charges": "0/-1", "above_valence_band_eV": 0.9, "below_conduction_band_eV": 3.01, "kind": "hole localised at the defect"}], "formation_energy_with_fermi_level_at_valence_band_top_eV": {"0": 1.8, "-1": 2.7}, "formation_energy_with_fermi_level_in_mid_gap_eV": 0.75, "growth_for_these_energies": {"chemical_potentials_from_elements_at_0_K_eV": {"Mg": -5.61, "Bi": -2.7}, "in_equilibrium_with": ["N₂ gas at 1000 K and 1 bar", "solid Bi₂O₃ from the Materials Project", "solid MgO from the Materials Project"]}, "unpaired_electrons": {"0": 1, "-1": 0}}, "ground_state": {"method": "r²SCAN", "program": "our DFT code", "energy_above_hull_meV_per_atom": 0, "magnetic_order": "none"}, "notes_on_the_results": {"notes": ["Aligned by the mean electrostatic potential, HSE06's valence-band top lies 0.49 eV below r²SCAN's, and its conduction-band bottom 0.41 eV above r²SCAN's, whose gap is 3.01 eV with the supercell's settings. These values leave out spin–orbit coupling, which narrows the ground state's gap by 0.06 eV. Unless it is said below, a deep level stays put while those edges move, so its depth changes by that edge's shift.", "At the level (0/−1) the hole is localised on and around one O (one with 2 Bi and 1 Mg neighbours). Its energy is taken from the orbital that it empties, in the distorted cell with that orbital filled, since r²SCAN would spread it out, and moves with the valence-band top from r²SCAN to HSE06. In our tests holes that spread this far over their neighbours came out 0.2 to 0.3 eV too deep in a cell of the usual size. It isn't known whether the defect can turn positive, since no starting structure put a second hole into the first one's distortion.", "At a charge of −1, it has 4 O at 1.90 to 2.10 Å, where Bi had 3 O at 2.06 to 2.16 Å, and lies 1.1 Å off the site. At a charge of 0 the defect has the localised hole. 34% of its orbital is on one O, with 20% on one Bi and 22% in all on two more O, up to 4.3 Å away. The first O's bond to Mg, of 1.93 Å, lengthens by 0.03 Å, and its 2 bonds to Bi, of 2.20 to 2.27 Å, change by between −0.04 and +0.13 Å.", "By these energies the crystal can't form from N₂ and O₂ at 1000 K and 1 bar (−1.03 eV for N and −1.10 eV for O), so the growth that needs the least of those gases is taken, whether or not it is the best.", "The following capture's numbers are only for information, and aren't settled, since the carrier is loosely trapped, and in GaN such a one's emission came out 0.8 eV too low. At a charge of 0 the defect can capture an electron from the conduction-band bottom, which frees 3.01 eV. The atoms then move, by 5.5 amu^½ Å in mass-weighted distance, and give 0.82 eV to phonons, so the emission peaks at 2.20 eV. Of that relaxation, 0.13 eV is the correction for the cell's size, mostly for the ions' polarisation beyond it. The motion and its forces are only those within the cell. By the forces that set off that motion, the phonons' mean energy is 56 meV, and so the Huang–Rhys factor is 15. That makes the band 0.50 eV wide at half its height in the cold, and 0.56 eV at 300 K. The two states' parabolas cross 1.5 eV up, which is the classical barrier to capture without light. Any error in HSE06's gap passes into these energies.", "At a charge of +1, r²SCAN's own state would be stable. It is left out, since this method can't put a further hole's energy on the same footing as the trapped first one's, so the defect may well turn positive.", "These further numbers aren't settled. A state at a charge of +1 isn't counted, since this method can't put a further, loosely held hole on the same footing as the trapped first one. If it is counted, then by r²SCAN's own states, at +1, 0 and −1, without the trapped one, (+1/−1) lies 0.76 eV above the valence-band top.", "By this method a hole also traps itself in the perfect crystal, by 0.62 eV, so no more than the rest of its depth binds it to the defect.", "With the Fermi level less than 1.21 eV below the conduction-band bottom its energy is below zero, so it would form until it had pushed the Fermi level back.", "The remaining notes are on the crystal's structure and ground state.", "Without spin–orbit coupling, a wide gap in r²SCAN of an oxide of Bi is typically within about 10% of the measured edge of absorption."]}, "run_times": {"this_property": ["Our DFT code, r²SCAN single point, 2 runs (64 atoms): 11 s (12 k-points) and 36 s (40 k-points) on 16 vCPUs (AMD EPYC).", "Our DFT code, HSE06 single point with band energies (64 atoms, 6 k-points, bands at 1 k-point): 5.1 min on 32 vCPUs (AMD EPYC).", "Our DFT code, r²SCAN single point with band energies (64 atoms, 20 k-points, bands at 4 k-points): 26 s on 16 vCPUs (AMD EPYC).", "Our DFT code, r²SCAN DFPT Γ-point phonons, permittivity and Born charges with their ground state (64 atoms, 12 k-points, further k-points of its own for the field's response): 8.8 min on 16 vCPUs (AMD EPYC).", "Our DFT code, r²SCAN DFPT Γ-point phonons with their ground state (64 atoms, 40 k-points): 58 min on 16 vCPUs (AMD EPYC).", "pydefect, finite-size charge corrections, 17 runs: 2 to 6 s each on 4 vCPUs, summing to 58 s.", "Its runs, timed or not, include those on the perfect crystal, and any on an element, but not those behind its hull of competing phases."]}}